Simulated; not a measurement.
{"formula": "Zr4NiSn", "space_group": "P4/mcc", "property": "orbital make-up of the electronic states", "method": {"name": "r²SCAN, with Löwdin's projections of the states", "program": "our DFT code", "known_error": "In our tests on 61 crystals, our DFT code and VASP agreed within 0.05 eV on a centre and 1 point on a share nine times in ten, but another choice of orbitals often changes a share by 10 to 60% of itself, and typically moves a centre by 0.1 eV, or by 0.3 for an early metal's d and 0.7 for a metal's p."}, "notes": ["Our DFT code projects the states on free atoms' orbitals, made orthogonal by Löwdin's method, and our own script averages over energy, so counts and shares are approximate.", "A shell's centre is the mean energy of the middle 80% of its filled states, over all its element's atoms, and its marks are the means around their 10% and 90% points. Its count includes its share of the bonds, so a formally empty shell has one too.", "Energies are from the Fermi level, and states are counted down to −12 eV, or −17 for Zr 4d, Sn 5s and Sn 5p. A shell may have gaps between its marks, so its centre is a mean and needn't be a level. Weight in a distant band can pull a mark far out, and the centre too.", "Densities of states are of both spins, and are converged to about 5%, except beside narrow peaks and in dips. Those at the Fermi level are averaged over about 0.1 eV, so beside a steep edge they take in its tail.", "The rest of the states lies in shells that aren't named, such as most elements' outer s, or in no orbital, as between the atoms. Most metals' empty p shells aren't projected on, so their neighbours' counts and shares take in part of that weight.", "These states are calculated without spin–orbit coupling, which would split Sn 5p."], "caution": "The crystal's structure or ground state is in some doubt; see the notes after the results.", "structure": {"cell": {"a": 6.693, "c": 5.593}, "sites": [["Zr", "8m", 0.1412, 0.3246, 0], ["Ni", "2a", 0, 0, 0.25], ["Sn", "2c", 0.5, 0.5, 0.25]], "relaxed_in": "r²SCAN", "starting_structure": "a calculated one from the Alexandria database"}, "values": {"filled_shells": {"Zr 4d": {"electrons_per_atom": 3.1, "centre_eV": -1.37, "lower_mark_eV": -3.5, "upper_mark_eV": -0.2}, "Ni 3d": {"electrons_per_atom": 8.8, "centre_eV": -2.4, "lower_mark_eV": -3.0, "upper_mark_eV": -1.3}, "Sn 5s": {"electrons_per_atom": 1.3, "centre_eV": -7.94, "lower_mark_eV": -9.8, "upper_mark_eV": -3.3}, "Sn 5p": {"electrons_per_atom": 3.0, "centre_eV": -2.85, "lower_mark_eV": -6.3, "upper_mark_eV": -0.9}}, "states_at_the_fermi_level_per_eV_per_atom": 0.89, "mean_states_per_eV_per_atom_in_ranges_from_the_fermi_level": {"−1.5 to 0 eV": 1.13, "−0.3 to 0 eV": 1.23, "0 to 0.3 eV": 0.88, "0 to 1.5 eV": 0.8}, "shares_at_the_fermi_level_percent": {"Zr 4d": 75, "Ni 3d": 10, "Sn 5p": 3, "Sn 5s": 1, "the rest": 12}, "states_at_the_fermi_level_per_eV_per_atom_of_its_element": {"Zr 4d": 0.99, "Ni 3d": 0.52, "Sn 5s": 0.03, "Sn 5p": 0.16}}, "ground_state": {"method": "r²SCAN", "program": "our DFT code", "energy_above_hull_meV_per_atom": 87, "magnetic_order": "ferromagnetic", "kind_of_order_is_decided_in_this_method": false}, "notes_on_the_results": {"notes": ["Within 1.5 eV of the Fermi level the density of states, per eV and atom and averaged over about 0.1 eV, is highest (1.50) at −0.55 eV. Within 1.5 eV of the Fermi level it is lowest (0.50) at +1.45 eV.", "The remaining notes are on the crystal's structure and ground state.", "The magnetic order is undecided, since the lowest states are too close to rank with confidence. DFT often gives a metal weak moments that the real one lacks, so this one's may not be real."]}, "run_times": {"this_property": ["Our DFT code, r²SCAN single point with density of states (12 atoms, 252 k-points, 1,200-point k-mesh for the density of states, spin-polarised): 1.7 min on 16 vCPUs (Intel Xeon)."]}}